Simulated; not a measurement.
{"formula": "PaSeSBr", "space_group": "P3m1", "property": "Bader charges", "method": {"name": "r²SCAN+rVV10, with Bader's analysis of the density", "program": "our DFT code", "known_error": "In our tests on over 100 crystals, our DFT code's and VASP's mean charges of an element differed by 0.01 e in the median, and by about 0.3 e at most, in perchlorates, where our DFT code's match a calculation with all the electrons."}, "notes": ["A Bader charge is not an oxidation state: in a salt it's usually smaller, and in an alloy it also counts how the atoms share the space.", "Our own script averages the atoms' charges, and gives any maximum of the density on a bond between two like atoms of a non-metal or metalloid to those atoms.", "The values leave out spin–orbit coupling.", "The remaining notes are on the crystal's structure and ground state.", "Few compounds of Pa have been made, so a missing competing phase is likelier than usual.", "The gap in r²SCAN+rVV10 is typically 20 to 30% too narrow, by our tests.", "With spin–orbit coupling a gap in r²SCAN+rVV10 is usually too narrow, so it needn't be nearer the real one than the gap without."], "values": {"mean_charges_e": {"Pa": 2.27, "Se": -0.84, "S": -0.93, "Br": -0.5}, "mean_basin_volumes_Å3": {"Pa": 19.6, "Se": 34.0, "S": 24.3, "Br": 38.1}}, "structure": {"cell": {"a": 4.428, "c": 6.871}, "sites": [["Pa", "1a", 0, 0, 0], ["Se", "1b", "1/3", "2/3", 0.2014], ["S", "1c", "2/3", "1/3", 0.8991], ["Br", "1a", 0, 0, 0.5997]], "relaxed_in": "r²SCAN+rVV10", "starting_structure": "a calculated one from the Alexandria database"}, "ground_state": {"method": "r²SCAN+rVV10", "program": "our DFT code", "energy_above_hull_meV_per_atom": 104, "magnetic_order": "none"}, "run_times": {"this_property": ["Our DFT code, r²SCAN+rVV10 single point with Bader charges (4 atoms, 450 k-points): 39 s on 4 vCPUs (Intel Xeon)."]}}